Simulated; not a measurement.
{"formula": "Ni2Cu5Zn5", "space_group": "C2/m", "property": "optical response and colour of a metal", "method": {"name": "r²SCAN", "program": "dft", "known_error": "In our tests on 21 metals, its reflectance near 633 nm missed the measured one by 4 percentage points in the median, but by 19 to 28 in copper, TiN and AuAl₂, and in an earlier test by 38 in VN."}, "notes": ["The spectrum is that of independent particles, without local fields or spin–orbit coupling. The free electrons' damping isn't calculated, but taken as 0.1 eV. The transitions between bands are smeared by 0.1 eV, and their lifetimes, which would smooth peaks and dips, are left out.", "A reflectance is a flat surface's at normal incidence, and the colour is that of its mirror reflection in daylight. They and ε are means over polarisations. The film is free-standing and has that mean ε, and the sunlight is AM1.5G. The sphere is far smaller than the wavelength, and a value for a range is a mean over photon energy.", "r²SCAN puts the filled d bands of Cu too high, so any transitions from them begin too low, in a true metal by some tenths of an eV.", "The lowest plasmon is taken as the first energy at which ε₁ rises through zero with an ε₂ under 2, or under 5 if that zero is sharp. The strongest peak of energy loss can lie far higher. Over 8 eV ε₁ often grazes zero, so the plasmon can be many eV wide, and another zero could have counted. Its energy hasn't been tested against measurement."], "structure": {"cell": {"a": 11.084, "b": 3.64, "c": 8.046, "beta": 117.29}, "sites": [["Ni", "4i", 0.3325, 0, 0.9983], ["Cu", "2a", 0, 0, 0], ["Cu", "4i", 0.0855, 0, 0.7559], ["Cu", "4i", 0.1682, 0, 0.5022], ["Zn", "2d", 0, 0.5, 0.5], ["Zn", "4i", 0.2491, 0, 0.2373], ["Zn", "4i", 0.4214, 0, 0.7585]], "relaxed_in": "r²SCAN", "starting_structure": "a calculated one from the Alexandria database"}, "values": {"unscreened_plasma_energy_of_free_electrons_eV": 6.75, "least_unscreened_plasma_energy_over_polarisations_eV": 6.4, "polarisation_of_plasmon_and_onset": "in the direction in which the crystal conducts best", "lowest_plasmon_eV": 12.17, "interband_onset_eV": null, "reflectance_percent": {"450 nm": 57, "550 nm": 68, "633 nm": 69, "650 nm": 69}, "permittivity_at_633_nm": {"ε1": -12, "ε2": 16}, "interband_ε2": {"0.5 eV": 73, "0.75 eV": 36, "1 eV": 24, "1.25 eV": 17, "1.5 eV": 16, "2 eV": 15, "3 eV": 9.6, "5 eV": 7.3}, "plasmonic_quality_−ε1/ε2_at_633_nm": 0.78, "colour_CIELAB": {"L*": 86, "a*": -2, "b*": 9, "C*": 9}, "sunlight_absorbed_by_an_opaque_piece_percent": 26, "daylight_through_a_10_nm_film_percent": 28, "width_of_hyperbolic_range_eV": 0.0, "absorption_of_a_small_sphere_in_water_um2_per_um3": {"400 to 700 nm": 21, "700 to 1350 nm": 3.5}, "mean_interband_ε2_from_800_to_2500_nm": 29}, "ground_state": {"method": "r²SCAN", "program": "dft", "energy_above_hull_meV_per_atom": 35, "magnetic_order": "none"}, "notes_on_the_results": {"notes": ["The free electrons' plasma energy is 6.75 eV (7.3 perpendicular to the ab plane, 6.5 along b and 6.4 along a). The plasmon is given for light polarised in the direction in which the crystal conducts best. With the transitions between bands, the lowest plasmon lies at 12.17 eV, where that polarisation's ε₁ rises through zero and ε₂, with the free electrons' part, is 1.5.", "For light polarised in the direction in which the crystal conducts best, the ε₂ of the transitions between bands is already over 1 at 0.3 eV, the lowest energy that is looked at, so no onset is given. A clear window, in which it stays under 1 just above the plasmon, is looked for only where the plasmon lies under 5 eV.", "At 633 nm, depending on the polarisation, the reflectance runs from 66 to 73%, a contrast of 7 points.", "The absorption of a small sphere of it in water has no strong, clear peak between 0.5 and 5 eV, but rises to 73 μm² per μm³ by 5 eV. The sphere's plasmon needs ε₁ near −3.5 and a small ε₂."]}, "run_times": {"this_property": ["r²SCAN single point with independent-particle optics (12 atoms, 432 k-points, 216-point k-mesh for the optics, 155 bands, k·p interpolation between the k-points): 58 s on 16 vCPUs (AMD EPYC)."]}}